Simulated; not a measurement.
{"formula": "NbOI2Cl", "space_group": "C2", "property": "electric field gradients and quadrupole couplings", "method": {"name": "r²SCAN+rVV10", "program": "dft", "known_error": "In our tests on 74 crystals, 83 quadrupole couplings of various elements lay typically 10% from the measured ones, and within 25% four times in five, though small ones can be far off."}, "notes": ["The gradients are for atoms at rest. Vzz is the tensor's principal value of largest size. A coupling is the size of eQVzz/h, for the isotope's tabulated quadrupole moment Q (Stone, IAEA, INDC(NDS)-0833, 2021). A site's number counts its element's sites in the structure's order.", "Spin–orbit coupling is left out, which can move the gradients at and beside I. In our tests it moved some heavy elements' by next to nothing, and Bi's in Bi₂Se₃ by over half.", "The remaining notes are on the crystal's structure and ground state.", "The gap of a halide in r²SCAN+rVV10 is typically 25 to 35% too narrow, by our tests.", "With spin–orbit coupling a gap in r²SCAN+rVV10 is usually too narrow, so it needn't be nearer the real one than the gap without."], "caution": "Some of these results are doubtful; see the notes after them.", "structure": {"cell": {"a": 14.323, "b": 3.888, "c": 11.782, "beta": 117.94}, "sites": [["Nb", "4c", 0.1125, 0, 0.1791], ["O", "4c", 0.1054, 0.5343, 0.1688], ["I", "4c", 0.1047, 0.0396, 0.4001], ["I", "4c", 0.1802, 0.5404, 0.7372], ["Cl", "4c", 0.0872, 0.0463, 0.9495]], "relaxed_in": "r²SCAN+rVV10", "starting_structure": "a calculated one, made by putting other elements into a structure from the Materials Project or the Crystallography Open Database and relaxing it with the learned potential PET-OMat"}, "values": {"sites": {"Nb": {"Vzz_1e21_V_per_m2": -23.7, "asymmetry": 0.12, "isotope": "93Nb", "quadrupole_coupling_size_MHz": 183, "highest_NQR_line_MHz": 30.5}, "O": {"Vzz_1e21_V_per_m2": -1.83, "asymmetry": 0.18, "isotope": "17O", "quadrupole_coupling_size_MHz": 1.13, "highest_NQR_line_MHz": 0.337}, "I1": {"Vzz_1e21_V_per_m2": 21.3, "asymmetry": 0.93, "isotope": "127I", "quadrupole_coupling_size_MHz": 354, "highest_NQR_line_MHz": 94.6}, "I2": {"Vzz_1e21_V_per_m2": 23.0, "asymmetry": 0.7, "isotope": "127I", "quadrupole_coupling_size_MHz": 383, "highest_NQR_line_MHz": 107}, "Cl": {"Vzz_1e21_V_per_m2": -11.0, "asymmetry": 0.43, "Vzz_axis": "at 89° to its shortest bond (to Nb)", "isotope": "35Cl", "quadrupole_coupling_size_MHz": 21.8, "highest_NQR_line_MHz": 11.2}}}, "ground_state": {"method": "r²SCAN+rVV10", "program": "dft", "energy_above_hull_meV_per_atom": 2, "magnetic_order": "none"}, "notes_on_the_results": {"notes": ["By Löwdin's projections, Cl's p orbital along the axis of Vzz holds 1.91 electrons, and the two across it 1.74 each on average. These counts move charge from anions to cations, so they compare only between sites with like neighbours, and to about 0.03 electron. In our tests an imbalance of under 0.2 electron followed the gradient poorly.", "Where the asymmetry is near 1, Vzz's sign and axis say little."]}, "run_times": {"this_property": ["r²SCAN+rVV10 single point with electric field gradients (10 atoms, 144 k-points): 17 s on 16 vCPUs (Intel Xeon).", "r²SCAN+rVV10 single point (10 atoms, 144 k-points): 24 s on 16 vCPUs (Intel Xeon).", "Together these used 11 vCPU-minutes."]}}